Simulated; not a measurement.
{"formula": "CuSn2As3", "space_group": "Cc", "property": "relaxed structure and formation energy", "method": {"name": "r²SCAN+rVV10", "program": "dft", "known_error": "On compounds with a large volume per atom in our tests, it missed measured formation enthalpies by 0.06 eV per atom and volumes by 1.7% on average. Its competing phases and elements may have used any of our builds. Put on one zero, their energies agreed within 0.13 meV per atom in nine of ten, but about one magnetic run in fifty ended in another state."}, "notes": ["A learned potential took the relaxation's first steps, and DFT finished it. No distortion of lower symmetry was looked for, except any that an order of spins or orbitals brings, so the crystal may be unstable against one.", "The values with spin–orbit coupling rest on a further run, with no atom moved. All the others leave it out.", "The hull is built from a list of measured and predicted phases of these elements, in the same method. Most of those were relaxed by a learned potential and then loosely by DFT, which in a few left the potential's cell as it was.", "In our tests the cohesive energies of 22 transition metals missed by 0.4 eV per atom on average, and a compound carries its elements' errors in proportion.", "A label such as Sn1 counts that element's sites, in the structure's order.", "Our list of phases has no other structure of this formula, so none was compared."], "caution": "Some of these results are doubtful; see the notes after them.", "structure": {"cell": {"a": 7.182, "b": 12.439, "c": 7.197, "beta": 109.65}, "sites": [["Cu", "4a", 0, 0.0806, 0], ["Sn", "4a", 0.0051, 0.2447, 0.5132], ["Sn", "4a", 0.0246, 0.418, 0.0144], ["As", "4a", 0.353, 0.0829, 0.1248], ["As", "4a", 0.3941, 0.2626, 0.623], ["As", "4a", 0.4086, 0.4317, 0.1547]], "relaxed_in": "r²SCAN+rVV10", "before_relaxation": {"source": "a calculated one from the Alexandria database", "space_group": "Cc", "cell": {"a": 7.313, "b": 12.665, "c": 7.323, "beta": 109.89}, "sites": [["Cu", "4a", 0, 0.0802, 0], ["Sn", "4a", 0.0071, 0.2449, 0.5149], ["Sn", "4a", 0.0249, 0.4181, 0.0155], ["As", "4a", 0.3529, 0.0831, 0.1247], ["As", "4a", 0.3963, 0.2631, 0.624], ["As", "4a", 0.41, 0.4321, 0.155]]}}, "values": {"formation_energy_eV_per_atom": -0.094, "energy_above_hull_meV_per_atom": 0, "cohesive_energy_eV_per_atom": 3.47, "band_gap_eV": 0.0, "states_at_fermi_level_per_eV_per_atom": 0.014, "unenhanced_sommerfeld_coefficient_mJ_per_K2_per_mol_of_atoms": 0.03, "density_g_per_cm3": 5.77, "volume_Å3_per_atom": 25.23, "magnetic_order": "none", "formation_energy_with_spin_orbit_eV_per_atom": -0.092, "band_gap_with_spin_orbit_eV": 0.0, "states_at_fermi_level_with_spin_orbit_per_eV_per_atom": 0.015, "dimensions_of_bonding": 3, "is_polar": true, "nearest_neighbours_Å": {"Cu–As": 2.35, "Sn–As": 2.6}, "neighbours": {"Cu": "4 As at 2.35 to 2.39 Å [CuAs₄ tetrahedron, angles 105 to 116°]", "Sn1": "4 As (1 at 2.61 and 3 at 2.65 Å) [SnAs₄ tetrahedron, angles 103 to 112°]", "Sn2": "4 As (1 at 2.60, 2 at 2.65 and 1 at 2.66 Å) [SnAs₄ tetrahedron, angles 103 to 118°]", "As1": "1 Cu at 2.39 Å and 3 Sn (2 at 2.65 and 1 at 2.66 Å)", "As2": "1 Cu at 2.37 Å and 3 Sn at 2.65 Å", "As3": "2 Cu at 2.35 and 2.36 Å (122° apart) and 2 Sn at 2.60 and 2.61 Å"}, "shortest_distances_of_other_pairs_Å": {"Cu–Sn": 3.98}, "lowest_mixture_of_other_formulas": [{"formula": "SnAs", "space_group": "I4mm", "share_of_atoms": 0.5, "formation_energy_eV_per_atom": -0.094, "structure_is_by_analogy": true}, {"formula": "SnAs3", "space_group": "R-3m", "share_of_atoms": 0.333, "formation_energy_eV_per_atom": -0.059, "structure_is_by_analogy": true}, {"formula": "Cu", "share_of_atoms": 0.167}], "energy_above_that_mixture_meV_per_atom": -27}, "notes_on_the_results": {"notes": ["The states at the Fermi level are averaged over about 0.1 eV. The mesh of k-points doesn't resolve so few, so they and the Sommerfeld coefficient are only rough.", "Through its 4 As, Cu shares corners with 2 Cu (Cu–As–Cu 122°) and 10 Sn. Through its 4 As, each Sn shares corners with 5 Cu and 7 Sn (Sn–As–Sn 100 to 106°).", "The formation energy is relative to fcc Cu, grey Sn and grey As.", "The relaxed crystal is itself among the listed phases, one from Alexandria.", "No moments survive from a start with parallel spins.", "Any gap is under 0.05 eV, as the valence and conduction bands touch or nearly do.", "With spin–orbit coupling it has no gap, as the valence and conduction bands overlap by at least 0.04 eV. Without it there is none, as they touch.", "Its bands, in r²SCAN+rVV10, touch or overlap only slightly, and that functional can close a real gap."]}, "run_times": {"relaxation_and_ground_state": ["The learned potential PET-MAD, first guess at the structure, which DFT may not use (12 atoms): 11 s on 4 vCPUs (AMD EPYC).", "r²SCAN+rVV10 single point, 3 runs (12 atoms): from 14 s (36 k-points, light settings) to 28 s (32 k-points, spin-polarised) on 4 vCPUs (AMD EPYC), summing to 66 s.", "r²SCAN+rVV10 single point, 2 runs (12 atoms): 14 s (135 k-points) and 20 s (192 k-points) on 16 vCPUs (AMD EPYC).", "r²SCAN+rVV10 relaxation (12 atoms, 4×4×4 k-mesh, 5 steps): 19 s on 16 vCPUs (AMD EPYC).", "r²SCAN+rVV10 single point with band energies, 3 runs (12 atoms, 84 k-points): from 15 s (bands at 51 k-points) to 30 s (bands at 151 k-points) on 16 vCPUs (AMD EPYC), summing to 64 s.", "r²SCAN+rVV10 single point with density of states (12 atoms, 4×4×4 k-mesh, 8×8×8 k-mesh for the density of states): 28 s on 16 vCPUs (AMD EPYC).", "r²SCAN+rVV10+SOC single point with density of states (12 atoms, 4×4×4 k-mesh, 8×8×8 k-mesh for the density of states): 4.8 min on 16 vCPUs (AMD EPYC).", "r²SCAN+rVV10+SOC single point with band energies (12 atoms, 4×4×4 k-mesh, bands at 12 k-points): 63 s on 16 vCPUs (AMD EPYC).", "Together these used 2.3 vCPU-hours."]}}